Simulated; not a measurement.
{"formula": "BaF4", "space_group": "R-3m", "property": "effective masses", "method": {"name": "r²SCAN without spin–orbit coupling or phonons, as the bare bands' conductivity masses, averaged over each edge's carriers at 300 K", "program": "The DFT code and BoltzTraP2 26.3.1"}, "notes": ["A carrier's mass is the harmonic mean over directions.", "The distance to the next band is the least at one k-point, among the states within 0.1 eV of the edge.", "Values are capped at 50 mₑ. A heavier mass is only rough, and the interpolation's noise can make it far too light.", "Coordinates of k are in the reciprocal axes of the conventional cell.", "The remaining notes are on the crystal's structure and ground state.", "The gap of a halide in r²SCAN is typically 25 to 35% too narrow, by our tests."], "caution": "Some of these results are doubtful; see the notes after them.", "values": {"electron_mass_mₑ": 3.5, "electron_masses_by_direction_mₑ": {"in the ab plane": "over 50", "along c": 1.2}, "electron_density_of_states_mass_mₑ": 29, "effective_density_of_conduction_states_at_300_K_per_cm3": 3.9e+21, "conduction_bottom_at": "near k = (0, 0.09, 0.56)", "distance_to_the_next_conduction_band_eV": "over 5", "hole_mass_mₑ": 1.1, "hole_masses_by_direction_mₑ": {"in the ab plane": 25, "along c": 0.37}, "hole_density_of_states_mass_mₑ": 13, "effective_density_of_valence_states_at_300_K_per_cm3": 1.1e+21, "valence_top_at": "near k = (0.15, 0, 0.55)", "distance_to_the_next_valence_band_eV": 0.06}, "structure": {"cell": {"a": 4.695, "c": 11.038}, "sites": [["Ba", "3a", 0, 0, 0], ["F", "6c", 0, 0, 0.2424], ["F", "6c", 0, 0, 0.4274]], "relaxed_in": "r²SCAN", "starting_structure": "a calculated one from the Alexandria database"}, "ground_state": {"method": "r²SCAN", "program": "dft", "energy_above_hull_meV_per_atom": 12, "magnetic_order": "none"}, "notes_on_the_results": {"notes": ["Electrons, whose edge lies at a point near k = (0, 0.09, 0.56): 530 mₑ in the ab plane and 1.18 along c, with a harmonic mean of 3.53. Their density-of-states mass, with all bands and valleys, is 29.1 mₑ. At the edge's own wavevector, the next band lies 7.99 eV higher. Among the states within 0.1 eV of the edge, that vertical distance falls to about 7.14 eV.", "The valence band comes within 0.02 eV of its top at a point near k = (0, 0.09, 0.56) too.", "The remaining notes are on the crystal's structure and ground state.", "The crystal's relaxation moved far from the starting structure."], "on_the_method": {"known_error": "We have no test on bands as narrow as its electrons', whose masses depend strongly on the functional, and whose real carriers often hop as small polarons, while in our tests the holes' masses of nine semiconductors were 13% off HSE06's."}}, "run_times": {"this_property": ["r²SCAN single point with band energies, 6 runs (5 atoms, 5×5×5 k-mesh): from 6 s (bands at 2 k-points) to 12 s (bands at 320 k-points) on 4 vCPUs (Intel Xeon), summing to 60 s.", "BoltzTraP2, band interpolation and Boltzmann transport (5 atoms, 4 bands, 618 irreducible k-points): 12 s on 4 vCPUs (Intel Xeon).", "Together these used 4.8 vCPU-minutes."]}}